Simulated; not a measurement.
{"formula": "ScRuSi", "space_group": "P-62m", "property": "shifts of the vibrations at Γ with pressure", "method": {"name": "harmonic modes at Γ, from force constants by perturbation theory in r²SCAN, in cells with 2% less and more volume, with the shape and atoms relaxed", "program": "The DFT code, with our own scripts for the modes and their slopes", "known_error": "In our only test on a metal, Sb, the slope was nearly twice the measured one, while in 14 insulators without moments, half of 62 measured slopes, all under 10 cm⁻¹ per GPa, were met within 0.4."}, "notes": ["A Grüneisen parameter is −d ln ν/d ln V, and a slope is that times the frequency over the bulk modulus, both at zero pressure and 0 K.", "In our tests, two codes' Grüneisen parameters differed by up to 0.15 for lines above 170 cm⁻¹, and mostly by up to 0.4 for those from 90 to 150, and none under 90 was compared. For a line near 90 cm⁻¹ that pressure softens fast, they were −5.9 and −4.4.", "In our tests on 20 non-magnetic metals in r²SCAN, 1.5 times the k-points along each axis changed the highest line's Grüneisen parameter by 3% or less in 18, and by 10 and 14% in the other two.", "The k-points can move a metal's low modes far: in our tests a denser mesh raised one by half in one metal, and made a large imaginary one real in another."], "caution": "Some of these results are doubtful; see the notes after them.", "structure": {"cell": {"a": 6.894, "c": 3.357}, "sites": [["Sc", "3f", 0.4009, 0, 0], ["Ru", "3g", 0.7484, 0, 0.5], ["Si", "1a", 0, 0, 0], ["Si", "2d", "1/3", "2/3", 0.5]], "relaxed_in": "r²SCAN", "starting_structure": "a calculated one from the Materials Project"}, "values": {"highest_mode_slope_cm-1_per_GPa": 3.9, "highest_mode_gruneisen_parameter": 1.46, "least_gruneisen_parameter_of_modes_from_50_cm-1": 1.07, "modes": [{"frequency_cm-1": 149, "symmetry": "E′", "allowed_in": "Raman and infrared", "gruneisen_parameter": 1.7, "slope_cm-1_per_GPa": 1.5, "kinetic_energy_and_motion": "Sc 62%, Si 31%"}, {"frequency_cm-1": 161, "symmetry": "A2′", "allowed_in": "neither Raman nor infrared", "gruneisen_parameter": 1.7, "slope_cm-1_per_GPa": 1.6, "kinetic_energy_and_motion": "Ru 99%"}, {"frequency_cm-1": 172, "symmetry": "A2″", "allowed_in": "infrared", "gruneisen_parameter": 1.57, "slope_cm-1_per_GPa": 1.6, "kinetic_energy_and_motion": "Sc 45%, Ru 31%, Si 23%"}, {"frequency_cm-1": 179, "symmetry": "E″", "allowed_in": "Raman", "gruneisen_parameter": 1.65, "slope_cm-1_per_GPa": 1.8, "kinetic_energy_and_motion": "Ru 100%"}, {"frequency_cm-1": 204, "symmetry": "E′", "allowed_in": "Raman and infrared", "gruneisen_parameter": 1.56, "slope_cm-1_per_GPa": 1.9, "kinetic_energy_and_motion": "Ru 78%, Sc 16%"}, {"frequency_cm-1": 226, "symmetry": "E′", "allowed_in": "Raman and infrared", "gruneisen_parameter": 1.88, "slope_cm-1_per_GPa": 2.5, "kinetic_energy_and_motion": "Ru 50%, Sc 46%"}, {"frequency_cm-1": 230, "symmetry": "A1′", "allowed_in": "Raman", "gruneisen_parameter": 1.47, "slope_cm-1_per_GPa": 2.0, "kinetic_energy_and_motion": "Ru 100%"}, {"frequency_cm-1": 234, "symmetry": "A1′", "allowed_in": "Raman", "gruneisen_parameter": 1.86, "slope_cm-1_per_GPa": 2.6, "kinetic_energy_and_motion": "Sc 100%"}, {"frequency_cm-1": 241, "symmetry": "E″", "allowed_in": "Raman", "gruneisen_parameter": 1.77, "slope_cm-1_per_GPa": 2.5, "kinetic_energy_and_motion": "Sc 100%"}, {"frequency_cm-1": 250, "symmetry": "A2′", "allowed_in": "neither Raman nor infrared", "gruneisen_parameter": 1.68, "slope_cm-1_per_GPa": 2.5, "kinetic_energy_and_motion": "Sc 99%"}, {"frequency_cm-1": 315, "symmetry": "A1″", "allowed_in": "neither Raman nor infrared", "gruneisen_parameter": 1.07, "slope_cm-1_per_GPa": 2.0, "kinetic_energy_and_motion": "Si 100%"}, {"frequency_cm-1": 353, "symmetry": "E′", "allowed_in": "Raman and infrared", "gruneisen_parameter": 1.59, "slope_cm-1_per_GPa": 3.4, "kinetic_energy_and_motion": "Si 96%; stretches Ru–Si"}, {"frequency_cm-1": 361, "symmetry": "A2″", "allowed_in": "infrared", "gruneisen_parameter": 1.31, "slope_cm-1_per_GPa": 2.8, "kinetic_energy_and_motion": "Si 71%, Sc 29%"}, {"frequency_cm-1": 394, "symmetry": "A2″", "allowed_in": "infrared", "gruneisen_parameter": 1.68, "slope_cm-1_per_GPa": 3.9, "kinetic_energy_and_motion": "Si 89%; stretches Ru–Si"}, {"frequency_cm-1": 396, "symmetry": "E′", "allowed_in": "Raman and infrared", "gruneisen_parameter": 1.59, "slope_cm-1_per_GPa": 3.8, "kinetic_energy_and_motion": "Si 72%, Sc 24%; stretches Ru–Si"}, {"frequency_cm-1": 443, "symmetry": "E′", "allowed_in": "Raman and infrared", "gruneisen_parameter": 1.46, "slope_cm-1_per_GPa": 3.9, "kinetic_energy_and_motion": "Si 74%, Sc 25%; stretches Ru–Si"}], "bulk_modulus_GPa": 168, "percent_change_of_axes_for_1_percent_of_volume": {"a": 0.28, "c": 0.45}}, "ground_state": {"method": "r²SCAN", "program": "dft", "energy_above_hull_meV_per_atom": 0, "magnetic_order": "none"}, "notes_on_the_results": {"notes": ["If it's really a metal, free electrons largely hide the infrared lines.", "A separate calculation of its harmonic spectrum, by frozen waves, found no imaginary mode at its own wavevectors.", "The remaining notes are on the crystal's structure and ground state.", "Learned potentials relaxed some other structures of this formula and put them higher, and DFT didn't calculate them, so one may still be lower."]}, "run_times": {"this_property": ["r²SCAN relaxation in a fixed cell, 7 runs (9 atoms, 735 k-points): from 8 s (2 steps) to 14 s (4 steps) on 16 vCPUs (AMD EPYC), summing to 74 s.", "r²SCAN DFPT Γ-point phonons with their ground state, 3 runs (9 atoms, 735 k-points): 7.6 to 8.1 min each on 16 vCPUs (AMD EPYC), summing to 24 min.", "Together these used 6.6 vCPU-hours."]}}